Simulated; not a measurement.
{"formula": "BaGeTeO6", "space_group": "P312", "property": "phonon spectrum", "method": {"name": "harmonic phonons by finite displacements in r²SCAN", "program": "The DFT code for the forces and phonopy 4.13 for the interpolation, with our own scripts for the force constants and sums", "known_error": "In our tests of r²SCAN on insulators without moments, the highest optical frequency at Γ, without any longitudinal shift, was typically 1.3% from the measured one (91 crystals) and the entropy at 298 K 1.2% (62), with nine in ten within about 6 and 4%, but one soft polar mode was 30% too low."}, "notes": ["The force constants are from frozen waves at 4 distinct wavevectors, on a superlattice that is at least 10 Å across.", "The LO–TO splitting is from Born charges and ε∞ found by perturbation theory with r²SCAN.", "The optical frequencies at Γ are without the shift of the longitudinal modes.", "The sums over the modes are given whether or not the crystal survives to each temperature, and leave out anharmonicity and thermal expansion.", "An instability between the calculated wavevectors could be missed, as could a weak one to a uniform strain.", "The Debye temperature is that of a Debye spectrum with the same mean frequency, and can lie far from the usual one, which rests on the sound waves.", "The dispersion's lines are in the reciprocal axes of the conventional cell, and run from Γ up to the wave that doubles the primitive cell. A point with * is interpolated, which is least sure for the lowest branches, and can make a real mode imaginary. At ζ = 0 the longitudinal modes have their shift for that direction.", "The values leave out spin–orbit coupling.", "The remaining notes are on the crystal's structure and ground state.", "The gap in r²SCAN is typically 20 to 30% too narrow, by our tests."], "structure": {"cell": {"a": 5.11, "c": 5.848}, "sites": [["Ba", "1a", 0, 0, 0], ["Ge", "1d", "1/3", "2/3", 0.5], ["Te", "1f", "2/3", "1/3", 0.5], ["O", "6l", 0.0039, 0.3885, 0.6856]], "relaxed_in": "r²SCAN", "starting_structure": "a calculated one, made by putting other elements into a structure from the Materials Project or the Crystallography Open Database and relaxing it with the learned potential PET-OMat"}, "values": {"has_imaginary_modes": false, "highest_frequency_cm-1": 734, "optical_frequencies_at_gamma_cm-1": [93, 93, 126, 180, 220, 220, 284, 302, 316, 316, 348, 348, 445, 445, 520, 520, 568, 586, 586, 656, 659, 705, 705, 712], "highest_longitudinal_frequency_at_gamma_cm-1": 734, "frequencies_at_zone_boundary_cm-1": {"L": [52, 75, 81, 106, 132, 146, 213, 230, 232, 259, 271, 281, 296, 376, 385, 458, 497, 517, 552, 589, 610, 614, 656, 666, 702, 713, 714], "A": [59, 59, 76, 76, 102, 156, 181, 214, 214, 288, 293, 320, 320, 348, 348, 446, 446, 523, 523, 592, 592, 601, 656, 700, 700, 712, 734], "M": [60, 68, 89, 106, 129, 144, 218, 227, 236, 263, 271, 278, 296, 371, 381, 467, 493, 516, 537, 605, 612, 626, 644, 668, 701, 714, 720]}, "dispersion_cm-1": {"(ζ, 0, 0)": {"ζ = 0": [0, 0, 0, 93, 108, 126, 180, 220, 220, 284, 302, 316, 343, 348, 363, 445, 460, 520, 568, 585, 586, 655, 656, 659, 705, 712, 727], "ζ = 1/4*": [38, 64, 83, 90, 120, 139, 172, 223, 226, 277, 284, 311, 320, 360, 371, 464, 467, 516, 556, 594, 595, 641, 653, 665, 703, 712, 725], "ζ = 1/2": [60, 68, 89, 106, 129, 144, 218, 227, 236, 263, 271, 278, 296, 371, 381, 467, 493, 516, 537, 605, 612, 626, 644, 668, 701, 714, 720]}, "(ζ, ζ, 0)": {"ζ = 0": [0, 0, 0, 93, 108, 126, 180, 220, 220, 284, 302, 316, 343, 348, 363, 445, 460, 520, 568, 585, 586, 655, 656, 659, 705, 712, 727], "ζ = 1/3*": [73, 74, 113, 120, 130, 146, 210, 217, 230, 249, 256, 315, 321, 330, 387, 472, 506, 516, 525, 603, 624, 624, 640, 668, 708, 709, 714], "ζ = 1/2": [60, 68, 89, 106, 129, 144, 218, 227, 236, 263, 271, 278, 296, 371, 381, 467, 493, 516, 537, 605, 612, 626, 644, 668, 701, 714, 720]}, "(0, 0, ζ)": {"ζ = 0": [0, 0, 0, 93, 93, 171, 180, 220, 220, 287, 302, 316, 316, 348, 348, 445, 445, 520, 520, 586, 586, 600, 656, 705, 705, 712, 734], "ζ = 1/4*": [36, 37, 66, 87, 87, 166, 181, 217, 217, 287, 298, 317, 319, 347, 348, 445, 447, 520, 522, 588, 589, 600, 656, 702, 703, 712, 734], "ζ = 1/2": [59, 59, 76, 76, 102, 156, 181, 214, 214, 288, 293, 320, 320, 348, 348, 446, 446, 523, 523, 592, 592, 601, 656, 700, 700, 712, 734]}}, "density_of_states": {"bin_width_cm-1": 40, "percent_of_modes": [0, 8, 8, 5, 3, 9, 6, 7, 5, 5, 0, 5, 6, 3, 5, 7, 7, 10, 2]}, "mean_frequency_cm-1": 385, "mean_frequency_by_element_cm-1": {"Ba": 96, "Ge": 278, "Te": 259, "O": 473}, "debye_temperature_of_the_mean_frequency_K": 739, "widest_gap_cm-1": 49, "branch_groups": [{"branches": 15, "range_cm-1": [0, 395], "kinetic_energy_percent": {"O": 46, "Ba": 20, "Ge": 17, "Te": 16}}, {"branches": 2, "range_cm-1": [444, 506], "kinetic_energy_percent": {"O": 89}}, {"branches": 10, "range_cm-1": [513, 734], "kinetic_energy_percent": {"O": 93}}], "zero_point_energy_meV_per_atom": 71.7, "vibrational_free_energy_meV_per_atom": {"50 K": 71, "100 K": 70, "200 K": 60, "298 K": 44, "600 K": -41, "1000 K": -208}, "vibrational_entropy_J_per_K_mol_atoms": {"50 K": 1.8, "100 K": 5.4, "200 K": 12.8, "298 K": 19.3, "600 K": 33.9, "1000 K": 45.9}, "isochoric_heat_capacity_J_per_K_mol_atoms": {"50 K": 3.4, "100 K": 7.5, "200 K": 14.1, "298 K": 18.3, "600 K": 22.8, "1000 K": 24.1}, "isochoric_specific_heat_at_298_K_J_per_g_K": 0.379, "mean_on_site_force_constant_N_per_m": {"Ba": 91, "Ge": 424, "Te": 765, "O": 245}, "rms_displacement_along_one_axis_at_298_K_Å": {"Ba": 0.092, "Ge": 0.07, "Te": 0.066, "O": 0.088}, "rms_displacement_along_one_axis_at_0_K_Å": {"Ba": 0.038, "Ge": 0.035, "Te": 0.03, "O": 0.055}, "rms_displacement_by_axis_at_298_K_Å": {"Ba": {"c": 0.076, "perpendicular to c": 0.099}, "Ge": {"c": 0.082, "perpendicular to c": 0.064}, "Te": {"c": 0.076, "perpendicular to c": 0.06}, "O": {"c": 0.093, "perpendicular to c": 0.086}}}, "ground_state": {"method": "r²SCAN", "program": "dft", "energy_above_hull_meV_per_atom": 0, "magnetic_order": "none"}, "notes_on_the_results": {"notes": ["The zone's boundary is listed only where a wave doubles the cell. The softest mode there has 57% of its kinetic energy on Ba, 17% on Te and 17% on O, and moves the atoms mostly perpendicular to c. Ba moves furthest."]}, "run_times": {"this_property": ["r²SCAN single point, 47 runs: from 7 s (9 atoms, 96 k-points) to 24 s (18 atoms, 48 k-points) on 4 vCPUs (AMD EPYC), summing to 14 min.", "r²SCAN DFPT permittivity and Born charges with their ground state (9 atoms, 81 k-points, further k-points of its own for the field's response): 18 s on 4 vCPUs (AMD EPYC).", "phonopy, phonon spectrum and thermal properties from given force constants (9 atoms): 3 s on 4 vCPUs (Intel Xeon).", "phonopy, phonon density of states from given force constants (9 atoms): 2 s on 4 vCPUs (Intel Xeon).", "phonopy, phonon dispersion from given force constants (9 atoms): 1 s on 4 vCPUs (Intel Xeon).", "Together these used 56 vCPU-minutes."]}}